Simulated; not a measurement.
{"formula": "C5H9GdN2O8", "space_group": "C222_1", "property": "band gap", "method": {"name": "HSE06, without phonons or spin–orbit coupling", "program": "dft"}, "notes": ["HSE06 with spin–orbit coupling isn't set up here for magnets.", "Coordinates of k are in the reciprocal axes of the conventional cell.", "The remaining notes are on the crystal's structure and ground state.", "r²SCAN+rVV10 can choose the wrong magnetic order, or give one to a crystal that really has none."], "caution": "The crystal's structure or ground state is in some doubt; see the notes after the results.", "values": {"band_gap_eV": 6.38, "gap_type": "indirect", "valence_top_at": "Γ", "conduction_bottom_at": "zone-boundary point k = (0.5, 0.5, 0)", "least_direct_gap_eV": 6.44, "least_direct_gap_at": "Γ", "band_gap_with_spin_orbit_eV": null}, "structure": {"cell": {"a": 6.665, "b": 18.621, "c": 8.437}, "sites": [["N", "8c", 0.1391, 0.0605, 0.1672], ["H", "4a", 0.7402, 0, 0], ["H", "4b", 0, 0.1516, 0.25], ["H", "4b", 0, 0.8151, 0.25], ["H", "8c", 0.1572, 0.0061, 0.1726], ["H", "8c", 0.1863, 0.2114, 0.4556], ["H", "8c", 0.2352, 0.0909, 0.1013], ["Gd", "4b", 0, 0.3569, 0.25], ["C", "4a", 0.5745, 0, 0], ["C", "4b", 0, 0.0931, 0.25], ["C", "4b", 0, 0.8743, 0.25], ["C", "8c", 0.2264, 0.2574, 0.5321], ["O", "8c", 0.0155, 0.4498, 0.4317], ["O", "8c", 0.1637, 0.0942, 0.7249], ["O", "8c", 0.1764, 0.3188, 0.4859], ["O", "8c", 0.1808, 0.2551, 0.1585]], "relaxed_in": "r²SCAN+rVV10", "starting_structure": "a measured one from the Crystallography Open Database"}, "ground_state": {"method": "r²SCAN+rVV10", "program": "dft", "energy_above_hull_meV_per_atom": 129, "band_gap_eV": 5.05, "magnetic_order": "antiferromagnetic", "kind_of_order_is_decided_in_this_method": false}, "notes_on_the_results": {"notes": ["The remaining notes are on the crystal's structure and ground state.", "The magnetic order is undecided, since the lowest states are too close to rank with confidence.", "The gap depends on the order: in r²SCAN+rVV10 and on the same k-points, another state, with a net moment of 7.0 μB per formula unit, has a gap that is 0.06 eV narrower."], "on_the_method": {"known_error": "In our tests on 19 crystals other than halides to which it gave over 6 eV, HSE06 missed the measured gap, mostly an edge of absorption, by 0.65 eV on average, and was usually too narrow."}}, "run_times": {"this_property": ["HSE06 single point with band energies (50 atoms, 15 k-points, bands at 7 k-points, spin-polarised): 3.6 min on 16 vCPUs (AMD EPYC)."]}}